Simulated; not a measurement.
{"step": "the N vacancy + H₂ → 2 H on its cations, in a cell of charge +1", "site": "a vacancy of N", "place": "1.4 Å into the GaN from interface 1, the Ga face, (0001), of GaN under Si₃N₄", "stack": "Si₃N₄ on the polar faces of GaN", "series": ["the reactions of one N vacancy (at N133, a vacancy of N) in a stack of Si₃N₄ on the polar faces of GaN, by the reagent", "the step the N vacancy + H₂ → 2 H on its cations, in a cell of charge +1, at the N vacancy of GaN in a stack of Si₃N₄ on the polar faces of GaN, by its depth at interface 1, the Ga face, (0001), of GaN under Si₃N₄", "the N vacancy + H₂ → 2 H on its cations, in a cell of charge +1, at the vacancy that N133 leaves in a stack of Si₃N₄ on the polar faces of Al₀.₂₅Ga₀.₇₅N, and in stacks of the same bonding, by the channel's share of Al"], "model": "The clean cell has 292 atoms and is 11.5 × 11.5 Å in the plane. It repeats 12 Å of GaN and 11 Å of amorphous Si₃N₄, with no vacuum. In the plane the GaN has r²SCAN's lattice constant (a = 3.184 Å). The film is one small network of about 3.0 g/cm³, which stands in for the glass. 10% of its atoms are H, which its band edges and permittivity leave out. Interface 1 has 13 Ga–N bonds to the film. Interface 2 has seven N–Si bonds to the film, with three threefold N atoms left unbonded to it. Both faces' bonding was chosen by counting electrons, to fill every bond and to offset the crystal's polarisation. In r²SCAN the highest filled level, which lies mostly on N in the film, is 0.4 eV over the channel's valence edge. The cell has one twofold N atom, five fourfold N atoms and one fivefold Si atom. The cell is one of 48 networks that were annealed by switching bonds under a model of springs, with 21 H atoms on chosen sorts of site. The learned potential PET-MAD relaxed the lowest, and r²SCAN chose among eight for a low energy, a clean gap, a small field in the channel and a usual density. The cell was aged until 47 anneals and pushes with PET-MAD proposed nothing that r²SCAN put 0.01 eV lower. r²SCAN then relaxed its atoms and its period. A real interface has many local structures, and this is only one.", "method": "Plane-wave PAW DFT in our DFT code, with waves that fade out about a cutoff of 510 eV and end at 561, the one k-point (¼, ¼, ¼) and 0.01 eV of Gaussian smearing. A model of springs sketched routes for this step, with its possible partners and the sides from which they meet. A learned potential followed those, and proposed 3 routes. The meta-GGA r²SCAN took a single point at each one's top, and relaxed the ends of each, with all atoms free in a fixed lattice. It ran a climbing-image nudged elastic band of five inner images on 1 of them. The screened hybrid HSE06 then relaxed that route's ends and band again. The values in the double range-separated hybrid HISS are single points on HSE06's structures. A charge's periodic images are removed by this study's own solution of Komsa and Pasquarello's model for layered dielectrics. A band edge is the bulk's in the same functional, lined up by the potential in its layer. Every functional's start, top and end were solved with a search for lower electronic states. This is one step at one site of one model, and another mechanism can be lower. The energies have no vibrations, tunnelling or temperature.", "known_errors": "Against 10 measured activation energies of H₂'s reaction with dangling bonds and of the H's loss, with zero-point terms, HSE06 was 0.35 eV off on average (16% of their size). That missed our marks, but beat predicting no change between like cases. The others' mean misses were: HISS 0.36 eV (17%), r²SCAN 0.39 eV (18%). At the Si and Ge of a channel, its barriers counted from H₂ in the gas were on average 0.33 eV too low (21%), and its energies to free an H atom 0.48 eV too high (18%). Some of the measured barriers count from H₂ dissolved in the oxide, which could move that first error by 0.1 eV (6%) either way. Those are all in Si, SiGe, SiC or SiO₂, and no other material's, passivant's or step's energy was checked. In 162 cases drawn at random, a wider search from another seed found a top over 0.1 eV lower in r²SCAN for 11, by up to 1.05 eV (65% of its barrier). In 124 cases, VASP's r²SCAN barrier on the same structures differed by 0.01 eV on average (0.9%).", "notes": ["In HSE06 and r²SCAN the start lies under 0.03 eV below the top, and so is hardly a minimum."], "conventions": "The reaction energy is the end's less the start's. Each is this route's own local minimum, with the reactants or the products side by side, and their lowest form can lie well under it. Atoms keep their numbers in the clean stack, but for added ones and the site's own H, which follow those, and z runs across the layers. Each near atom is given in one periodic image, so a bond may cross the cell's edge. An IAO charge is an atom's charge in our DFT code's intrinsic atomic orbitals. This thin cell's gap is wider than the bulk's, so it can hold a carrier on atoms that it would leave in a thick layer.", "bonds_in_HSE06": {"broken": ["H293–H294"], "formed": ["Ga146–H294", "Ga147–H293", "Ga149–H293"]}, "barrier_eV": {"HSE06": 0.03, "HISS": 0.02, "r²SCAN": 0.01}, "reverse_barrier_eV": {"HSE06": 1.96, "HISS": 2.2, "r²SCAN": 1.98}, "reaction_energy_eV": {"HSE06": -1.93, "HISS": -2.18, "r²SCAN": -1.97}, "agreement_of_the_functionals": {"spread_of_the_barrier": "0.02 eV, where HSE06's barrier is 0.03 eV", "all_give_the_reaction_energy_one_sign": true}, "paths": {"HSE06": {"distance_along_it_angstrom": [0.0, 0.59, 1.23, 1.93, 2.5, 3.18, 3.77], "uncorrected_energy_eV": [0.0, 0.03, -0.03, -0.07, -0.4, -1.67, -1.93], "lengths_angstrom": {"Ga118–H293": [2.34, 2.43, 2.57, 2.77, 2.8, 2.82, 2.67], "Ga146–H294": [3.08, 2.8, 2.54, 2.31, 1.98, 1.7, 1.68], "Ga147–H293": [2.53, 2.47, 2.38, 2.13, 2.01, 1.81, 1.77], "Ga149–H293": [2.53, 2.17, 1.83, 1.79, 1.68, 1.66, 1.66], "H293–H294": [0.76, 0.77, 0.79, 0.83, 1.17, 1.74, 1.85]}}, "r²SCAN": {"distance_along_it_angstrom": [0.0, 0.46, 1.03, 1.68, 2.26, 2.85, 3.4], "uncorrected_energy_eV": [0.0, 0.01, -0.04, -0.11, -0.65, -1.71, -1.97], "lengths_angstrom": {"Ga118–H293": [2.31, 2.39, 2.5, 2.64, 2.7, 2.76, 2.67], "Ga146–H294": [3.02, 2.81, 2.57, 2.28, 1.93, 1.71, 1.67], "Ga147–H293": [2.53, 2.49, 2.43, 2.22, 2.09, 1.85, 1.76], "Ga149–H293": [2.49, 2.21, 1.86, 1.72, 1.62, 1.63, 1.66], "H293–H294": [0.77, 0.77, 0.79, 0.85, 1.27, 1.73, 1.85]}}}, "hydrogen's_vibrations_in_r²SCAN": {"moving_atoms_with_all_others_held": ["H293", "H294"], "harmonic_modes_per_cm": {"start": [509, 611, 789, 974, 1045, 3757], "top": [172, 637, 806, 926, 1056, 3655], "end": [619, 763, 857, 1224, 1611, 1696]}, "note": "The top's unstable mode needs atoms that are held here, so it isn't among these, and the top's zero-point term keeps a mode too many.", "zero_point_energy_to_add_eV": {"barrier": {"H": -0.027, "D": -0.019}, "reverse_barrier": {"H": 0.03, "D": 0.021}, "reaction_energy": {"H": -0.057, "D": -0.04}}}, "rates": {"about": "Estimates as (kT/h) exp(−barrier/kT), with any zero-point term above, and with no entropy or tunnelling. They are for atoms that already lie as at that end, so the supply of a reactant isn't in them. A barrier under 0.15 eV has none, nor has a path with no top between its ends, or an end that is held or that lies over a dip. The isotope ratio is from the harmonic partition functions of the modes above. An error of 0.1 eV is a factor of 18 at 125 °C, and of 6 at 400 °C.", "reverse at 125 °C": {"log10_per_second": {"HSE06": -12.3, "HISS": -15.3, "r²SCAN": -12.5}, "spread_in_decades": 3.0, "rate_over_that_with_D_for_every_moving_H": 0.6}, "reverse at 400 °C": {"log10_per_second": {"HSE06": -1.8, "HISS": -3.5, "r²SCAN": -1.9}, "spread_in_decades": 1.7, "rate_over_that_with_D_for_every_moving_H": 0.7}}, "electrons_in_HSE06": {"gap of GaN, eV": 3.21, "start": {"iao_charges": {"H293": 0.02, "H294": 0.02, "Ga118": 0.72, "Ga147": 0.69, "Ga146": 0.56, "Ga149": 0.82}, "localised orbitals over the valence edge of GaN": [{"eV": 0.23, "spin": "both", "filling": 1.0, "largest_shares": {"N5": 0.18, "Ga146": 0.1, "H294": 0.06, "N1": 0.05}}, {"eV": 3.54, "spin": "both", "filling": 0.0, "largest_shares": {"Ga149": 0.13, "H294": 0.09, "Ga118": 0.08, "Ga146": 0.05}}]}, "top": {"iao_charges": {"H293": 0.03, "H294": 0.01, "Ga118": 0.69, "Ga147": 0.72, "Ga146": 0.53, "Ga149": 0.88}, "localised orbitals over the valence edge of GaN": [{"eV": 0.38, "spin": "both", "filling": 1.0, "largest_shares": {"Ga146": 0.18, "H294": 0.1, "Ga118": 0.08, "Ga147": 0.07}}, {"eV": 3.64, "spin": "both", "filling": 0.0, "largest_shares": {"Ga118": 0.09, "H294": 0.07, "Ga147": 0.07, "N101": 0.04}}]}, "end": {"iao_charges": {"H293": -0.19, "H294": -0.18, "Ga118": 0.82, "Ga147": 0.81, "Ga146": 0.8, "Ga149": 0.77}, "localised orbitals over the valence edge of GaN": [{"eV": 4.06, "spin": "both", "filling": 0.0, "largest_shares": {"Ga147": 0.11, "H293": 0.1, "H294": 0.07, "Ga149": 0.07}}]}}, "ends_in_HSE06": {"start": [{"atom": "H293", "bonds_angstrom": {"H294": 0.761}}, {"atom": "H294", "bonds_angstrom": {"H293": 0.761}}, {"atom": "Ga118", "bonds_angstrom": {"N101": 1.901, "N102": 1.923, "N104": 1.943}, "bond_angles_degrees": [110.9, 114.3, 115.1]}, {"atom": "Ga147", "bonds_angstrom": {"N238": 1.886, "N131": 1.903, "N134": 1.945}, "bond_angles_degrees": [109.0, 113.1, 114.5]}, {"atom": "Ga146", "bonds_angstrom": {"N243": 1.952, "N128": 1.961, "N130": 1.984}, "bond_angles_degrees": [103.6, 103.8, 112.7]}, {"atom": "Ga149", "bonds_angstrom": {"N253": 1.844, "N135": 1.887, "N123": 1.891}, "bond_angles_degrees": [112.4, 117.7, 120.5]}], "end": [{"atom": "H293", "bonds_angstrom": {"Ga149": 1.665, "Ga147": 1.773}, "bond_angles_degrees": [151.9]}, {"atom": "H294", "bonds_angstrom": {"Ga146": 1.678, "Ga118": 1.748}, "bond_angles_degrees": [145.5]}, {"atom": "Ga118", "bonds_angstrom": {"H294": 1.748, "N101": 1.906, "N102": 1.909, "N104": 1.92}, "bond_angles_degrees": [87.3, 104.9, 109.9, 116.5, 117.2, 119.1]}, {"atom": "Ga147", "bonds_angstrom": {"H293": 1.773, "N238": 1.871, "N134": 1.897, "N131": 1.929}, "bond_angles_degrees": [88.2, 96.2, 105.5, 114.7, 123.3, 129.3]}, {"atom": "Ga146", "bonds_angstrom": {"H294": 1.678, "N128": 1.899, "N243": 1.907, "N130": 1.924}, "bond_angles_degrees": [93.6, 101.6, 107.4, 112.8, 118.3, 121.3]}, {"atom": "Ga149", "bonds_angstrom": {"H293": 1.665, "N253": 1.866, "N135": 1.902, "N123": 1.941}, "bond_angles_degrees": [92.4, 98.7, 111.9, 113.4, 116.1, 122.1]}]}, "near_atoms_in_HSE06_angstrom": {"start": {"H294": [-0.03, 0.22, -0.22], "H293": [0.1, 0.92, -0.49], "Ga118": [-0.47, -1.0, -1.71], "Ga149": [1.64, -0.27, 1.13], "Ga147": [-1.85, 0.3, 0.99], "N134": [-1.35, 2.1, 0.45], "N104": [1.33, -0.41, -2.18], "N135": [1.86, 1.54, 0.62], "Ga120": [1.8, 1.4, -1.49], "Ga146": [-0.89, -2.53, 0.89], "N102": [-1.77, 0.33, -2.2], "Ga119": [-1.34, 2.12, -1.56], "Ga150": [0.35, 2.76, 1.17], "N123": [2.67, -1.63, 0.32], "N253": [1.25, -0.45, 2.92], "N238": [-1.78, -0.01, 2.85], "N105": [0.45, 2.62, -2.16], "Si198": [-0.37, -0.86, 3.41], "N131": [-3.55, -0.24, 0.33], "N101": [-0.9, -2.76, -2.26], "N243": [-0.66, -2.47, 2.82], "N130": [0.43, -3.89, 0.3], "N128": [-2.62, -3.29, 0.36], "Ga89": [1.34, -0.42, -4.15], "Ga142": [3.72, 1.9, 1.3], "Ga113": [-2.66, -3.28, -1.59], "Ga87": [-1.77, 0.34, -4.17], "Si211": [2.51, -1.46, 3.56], "Ga141": [4.44, -1.22, 1.08], "Si200": [-3.28, -0.68, 3.46], "N73": [-0.43, -0.95, -4.77], "Si208": [0.39, -3.69, 3.3], "Ga86": [-0.89, -2.75, -4.21]}, "top, those over 0.1 Å from the start": {"H294": [0.0, 0.0, 0.0], "H293": [0.27, 0.71, -0.15], "Ga149": [1.74, -0.2, 1.16]}, "end, those over 0.1 Å from the start": {"H294": [-0.9, -1.51, -0.13], "H293": [-0.13, -0.05, 0.7], "Ga149": [1.48, -0.21, 1.11], "Ga147": [-1.79, 0.47, 1.05], "N134": [-1.32, 2.19, 0.42], "Ga146": [-0.97, -2.8, 0.94], "N131": [-3.45, -0.22, 0.35]}}, "run_times": ["r²SCAN relaxation in our DFT code (292 atoms): 60 s on 16 vCPUs (AMD EPYC).", "r²SCAN single point with a search for lower states in our DFT code, 4 runs (292 to 293 atoms): 124 to 531 s each on 16 vCPUs (AMD EPYC, Intel Xeon).", "sketches of the reaction's routes from a model of springs: 4 s on 2 vCPUs (AMD EPYC).", "searches for saddles and their ends with a learned potential, and not DFT (293 atoms): 30 s on one shared H100.", "r²SCAN single point in our DFT code, 3 runs (293 atoms): 56 to 109 s each on 16 vCPUs (AMD EPYC, Intel Xeon, Intel Xeon Platinum 8488C).", "r²SCAN relaxation of a reaction's end in our DFT code, 6 runs (293 atoms): 140 to 291 s each on 16 vCPUs (AMD EPYC 9755, Intel Xeon, Intel Xeon 6975P-C).", "r²SCAN elastic band in our DFT code (293 atoms): 1,666 s on 16 vCPUs (AMD EPYC).", "HSE06 relaxation in our DFT code (292 atoms): 520 s on 16 vCPUs (AMD EPYC).", "HSE06 single point with a search for lower states in our DFT code, 4 runs (292 to 293 atoms): 599 to 1,461 s each on 32 vCPUs (AMD EPYC, AMD EPYC 9755, Intel Xeon).", "HSE06 relaxation of a reaction's end in our DFT code, 2 runs (293 atoms): 371 to 641 s each on 16 vCPUs (AMD EPYC, Intel Xeon).", "HSE06 elastic band in our DFT code (293 atoms): 7,292 s on 32 vCPUs (Intel Xeon).", "HISS single point with a search for lower states in our DFT code, 4 runs (292 to 293 atoms): 620 to 1,486 s each on 32 vCPUs (AMD EPYC, Intel Xeon).", "r²SCAN displacements of hydrogen in our DFT code, 3 runs (293 atoms): 535 to 828 s each on 16 vCPUs (AMD EPYC, AMD EPYC 9755, Intel Xeon)."]}